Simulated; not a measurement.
{"formula": "TbPO4", "space_group": "I4_1/amd", "property": "the optical frequencies, with the atoms that move in each", "method": {"name": "lattice dynamics at Γ, starting from the crystal as relaxed in SCAN", "program": "VASP 6.6.1", "run_in": "SCAN", "as_run": ["VASP calculated the vibrations at Γ from displacements in SCAN, for the relaxed crystal."], "in_general": "The harmonic frequencies at the zone centre of the primitive cell are calculated in the ground state's own method and magnetic order, for a metal or an insulator. They leave out the longitudinal shift, anharmonicity and the rest of the zone, so they can't show that a crystal is stable. Against 15 or more crystals' measurements, r²SCAN's and HSE06's highest frequency was typically 2 or 3% off, more if soft. Our DFT code gives the force constants, or VASP the forces on displaced atoms, from which our own scripts take them. The scripts impose the crystal's symmetry and the acoustic sum rule, and find the modes.", "caveats": ["Our PAW files hold the 4f electrons of Tb in the core, as those of a trivalent ion, so its 4f moments and levels are left out unless a method treats that shell by name."]}, "notes": ["VASP calculated the vibrations at Γ from displacements in SCAN, for the relaxed crystal."], "values": {"lowest_optical_vibration_at_Γ_in_cm⁻¹": 111, "highest_vibration_at_Γ_without_the_longitudinal_shift_in_cm⁻¹": 1061}, "structure": {"origin_choice": 2, "cell": {"a": 6.896, "c": 6.027}, "sites": [["Tb", "4a", 0, 0.75, 0.125], ["P", "4b", 0, 0.25, 0.375], ["O", "16h", 0, 0.0755, 0.2163]], "relaxed_in": "SCAN", "starting_structure": "a measured one from the Crystallography Open Database"}, "notes_on_the_results": {"notes": ["Optical vibrations at Γ in cm⁻¹, each with the element that has the largest share of its kinetic energy: 111 (100% O), 131 (×2, 70% Tb), 143 (93% Tb), 180 (×2, 70% O), 194 (×2, 48% O), 228 (100% O), 267 (54% O), 289 (×2, 74% O), 298 (67% O), 327 (×2, 96% O), 329 (100% O), 414 (100% O), 482 (100% O), 516 (×2, 72% O), 556 (100% O), 572 (×2, 78% O), 628 (66% O), 649 (70% O), 986 (100% O), 992 (×2, 59% O), 999 (100% O), 1019 (×2, 59% O), 1060 (55% O), 1061 (60% O). In a polar crystal these are the transverse frequencies.", "Each element's frequency in cm⁻¹, if one of its atoms moved in every primitive cell, all in step, with the other atoms held, as a root mean square over sites and directions: Tb 155, P 737 and O 595. The root mean square of all the frequencies at Γ, with the three acoustic ones as zero, is 575 cm⁻¹."]}, "run_times": {"this_calculation": ["VASP, SCAN forces in one displaced cell for Γ phonons, 12 runs (12 atoms, 4×4×4 k-mesh): 34 to 95 s each on 16 vCPUs, summing to 12 min."]}}